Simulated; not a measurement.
{"formula": "Ca(OH)2", "space_group": "P-3m1", "property": "the elastic constants, and the bulk, shear and Young's moduli", "method": {"name": "small strains, starting from the crystal as relaxed in r²SCAN+rVV10", "program": "our DFT code", "run_in": "r²SCAN+rVV10", "as_run": ["Our DFT code strained the relaxed crystal, in r²SCAN+rVV10."], "by_quantity": ["bulk modulus: r²SCAN+rVV10, Hill's mean"], "in_general": "The cell is strained slightly along each independent direction, its atoms are relaxed, and the elastic constants are read from the stresses, in the ground state's own method and magnetic order. The moduli are Hill's means for a dense polycrystal at 0 K. They say how a perfect crystal gives at first, and nothing of when it yields or breaks. Our DFT code, VASP or ABINIT gives the forces and stresses, and our own scripts fit the constants to them. Outside our DFT code they also relax the atoms, and they correct VASP's stress for its cutoff."}, "notes": ["Our DFT code strained the relaxed crystal, in r²SCAN+rVV10."], "structure": {"cell": {"a": 3.568, "c": 4.762}, "sites": [["Ca", "1a", 0, 0, 0], ["O", "2d", "1/3", "2/3", 0.2402], ["H", "2d", "1/3", "2/3", 0.4426]], "relaxed_in": "r²SCAN+rVV10", "starting_structure": "a measured one from the Crystallography Open Database"}, "values": {"bulk_modulus_in_GPa": 43, "shear_modulus_in_GPa": 25, "Young's_modulus_in_GPa": 63}, "notes_on_the_results": {"notes": ["Elastic constants in GPa (atoms relaxed under strains of about 1%, x along a and y in the plane of a and b): C₁₁ = 113, C₁₂ = 37.1, C₁₃ = 16.4, C₃₃ = 54.9, C₄₄ = 15.2, C₁₄ = −1.7.", "A polycrystal, by Hill's mean: bulk modulus 43.2 GPa, shear modulus 25.2 GPa, Young's modulus 63.4 GPa, Poisson's ratio 0.26."]}, "run_times": {"this_calculation": ["Our DFT code, r²SCAN+rVV10 relaxation in a fixed cell for the elastic constants, 2 runs (5 atoms, 384 k-points, 5 steps): 12 to 16 s each on 16 vCPUs (AMD EPYC).", "Our DFT code, r²SCAN+rVV10 relaxation in a fixed cell for the elastic constants, 3 runs (5 atoms, 384 k-points): from 3 s (1 step) to 18 s (5 steps) on 4 vCPUs (Intel Xeon), summing to 38 s.", "Together these used 10 vCPU-minutes."]}}